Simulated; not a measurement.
{"formula": "YNi2Pt3", "space_group": "P6/mmm", "property": "optical response and colour of a metal", "method": {"name": "r²SCAN", "program": "dft", "known_error": "In our tests on 21 metals, its reflectance near 633 nm missed the measured one by 4 percentage points in the median, but by 19 to 28 in copper, TiN and AuAl₂, and in an earlier test by 38 in VN."}, "notes": ["The spectrum is that of independent particles, without local fields or spin–orbit coupling. The free electrons' damping isn't calculated, but taken as 0.1 eV. The transitions between bands are smeared by 0.1 eV, and their lifetimes, which would smooth peaks and dips, are left out.", "A reflectance is a flat surface's at normal incidence, and the colour is that of its mirror reflection in daylight. They and ε are means over polarisations. The film is free-standing and has that mean ε, and the sunlight is AM1.5G. The sphere is far smaller than the wavelength, and a value for a range is a mean over photon energy.", "The lowest plasmon is taken as the first energy at which ε₁ rises through zero with an ε₂ under 2, or under 5 if that zero is sharp."], "caution": "The crystal's structure or ground state is in some doubt; see the notes after the results.", "values": {"unscreened_plasma_energy_of_free_electrons_eV": 4.74, "least_unscreened_plasma_energy_over_polarisations_eV": 4.44, "polarisation_of_plasmon_and_onset": "along c", "lowest_plasmon_eV": null, "interband_onset_eV": null, "reflectance_percent": {"450 nm": 60, "550 nm": 62, "633 nm": 65, "650 nm": 66}, "permittivity_at_633_nm": {"ε1": -9.8, "ε2": 20}, "interband_ε2": {"0.5 eV": 66, "0.75 eV": 73, "1 eV": 51, "1.25 eV": 42, "1.5 eV": 31, "2 eV": 19, "3 eV": 14, "5 eV": 4.8}, "plasmonic_quality_−ε1/ε2_at_633_nm": 0.5, "colour_CIELAB": {"L*": 83, "a*": 1, "b*": 2, "C*": 2}, "sunlight_absorbed_by_an_opaque_piece_percent": 33, "daylight_through_a_10_nm_film_percent": 23, "width_of_hyperbolic_range_eV": 0.0, "absorption_of_a_small_sphere_in_water_um2_per_um3": {"400 to 700 nm": 15, "700 to 1350 nm": 3.6}, "mean_interband_ε2_from_800_to_2500_nm": 53}, "structure": {"cell": {"a": 5.272, "c": 4.037}, "sites": [["Y", "1a", 0, 0, 0], ["Ni", "2c", "1/3", "2/3", 0], ["Pt", "3g", 0.5, 0, 0.5]], "relaxed_in": "r²SCAN", "starting_structure": "a calculated one from the Open Quantum Materials Database"}, "ground_state": {"method": "r²SCAN", "program": "dft", "energy_above_hull_meV_per_atom": 65, "magnetic_order": "none", "kind_of_order_is_decided_in_this_method": false}, "notes_on_the_results": {"notes": ["The free electrons' plasma energy is 4.74 eV (4.4 across c and 5.3 along c). The plasmon is given for light polarised along c, where the crystal conducts best. That polarisation's ε₁ first rises through zero at 6.07 eV, but with an ε₂ of 3.3 that is too damped to count as a plasmon. With such a loss a zero counts only if its width is under a fifth of its energy, and this one's width is 2.15 eV. That polarisation has no plasmon up to 24 eV.", "Up to 8 eV, the mean ε₂ of the transitions between bands has a local peak of 5.8 at 7.3 eV. For light polarised along c, the ε₂ of the transitions between bands is already over 1 at 0.3 eV, the lowest energy that is looked at, so no onset is given.", "At 633 nm, depending on the polarisation, it reflects 62% across c and 69% along c, a contrast of 6 points by the unrounded values.", "The absorption of a small sphere of it in water has no strong, clear peak between 0.5 and 5 eV, but rises to 108 μm² per μm³ by 5 eV. The sphere's plasmon needs ε₁ near −3.5 and a small ε₂.", "From 6.08 eV to 6.29 eV, ε₁ is negative for one polarisation and positive for another. But to count as hyperbolic it has to be larger in size than ε₂ in both, and no such range is 0.05 eV wide. Within that stretch it comes nearest at 6.17 eV, where ε is −0.33 + 3.9i across c and 0.28 + 3.4i along c.", "The remaining notes are on the crystal's structure and ground state.", "The magnetic order is undecided, since the lowest states are too close to rank with confidence."]}, "run_times": {"this_property": ["r²SCAN single point with independent-particle optics (6 atoms, 704 k-points, 112 bands, k·p interpolation between the k-points): 67 s on 4 vCPUs (AMD EPYC)."]}}